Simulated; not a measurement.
{"material": "amorphous Zr₇₉La₂₁ oxynitride with 11% N", "nominal_atomic_percent": {"La": 7.51, "N": 7.07, "O": 57.17, "Zr": 28.25}, "how_its_cells_were_made": "The learned potential PET-MAD-S 1.6 cooled 6 melts of about 99 atoms (starting temperature 3500 to 4200 K) at 77 to 280 K/ps, with its pressure corrected to DFT's, to 45% of their starting temperature, and then to 300 K in a few ps. VASP, in r²SCAN+rVV10 without spin, then relaxed each glass's atoms and volume at 0 K. Springs kept the hot anions from pairing. So fast a quench leaves more disorder than a real glass has, and the composition may really crystallise or unmix.", "cell": "Number 6 of 6. One cell's values scatter about the glass's.", "atoms_in_the_cell": {"La": 7, "N": 7, "O": 56, "Zr": 28}, "structure": {"method": "A learned potential's quench, last relaxed in r²SCAN+rVV10 by our DFT code.", "cubic_cell_side_angstrom": 10.912, "positions_angstrom": {"La": [[8.09, 3.63, 0.91], [4.66, 1.18, 6.79], [0.86, 2.0, 2.1], [8.54, 2.75, 5.04], [8.77, 7.23, 1.9], [10.13, 8.41, 5.52], [5.09, 1.57, 3.19]], "N": [[2.39, 3.23, 6.53], [3.26, 5.33, 7.97], [3.96, 6.34, 0.18], [1.28, 9.07, 8.9], [6.22, 1.24, 9.47], [6.26, 6.8, 8.35], [1.79, 9.06, 0.66]], "O": [[8.84, 6.94, 7.26], [2.94, 9.03, 3.17], [0.16, 0.63, 0.15], [0.08, 3.82, 8.68], [2.18, 6.63, 3.13], [9.6, 1.61, 2.95], [0.35, 9.78, 3.74], [4.3, 0.0, 4.78], [6.2, 10.32, 6.59], [10.6, 6.88, 3.66], [8.01, 10.68, 0.94], [7.07, 1.85, 6.82], [7.06, 7.53, 0.14], [0.4, 6.38, 6.39], [6.86, 5.69, 1.9], [4.02, 8.06, 6.18], [7.74, 5.1, 4.68], [3.05, 0.62, 10.57], [9.65, 7.95, 10.37], [8.39, 8.86, 3.69], [5.24, 0.68, 1.03], [5.56, 8.25, 3.31], [1.03, 1.3, 4.53], [2.66, 5.96, 5.39], [10.44, 3.12, 0.29], [7.21, 0.31, 3.74], [1.61, 8.68, 5.72], [9.61, 5.26, 1.31], [1.48, 4.14, 2.94], [4.98, 3.29, 4.77], [2.78, 0.66, 2.63], [7.18, 9.38, 8.87], [2.01, 4.09, 10.75], [4.11, 3.3, 1.47], [8.5, 2.7, 9.6], [9.75, 1.6, 7.08], [3.7, 7.68, 8.75], [5.28, 5.93, 5.18], [7.0, 3.08, 2.92], [2.21, 0.32, 6.62], [9.49, 10.81, 9.14], [1.17, 6.4, 0.84], [10.18, 9.16, 1.6], [9.14, 5.53, 9.49], [5.67, 4.38, 7.36], [8.27, 4.3, 7.15], [3.79, 2.5, 8.82], [0.99, 6.28, 9.06], [4.97, 9.11, 0.52], [1.2, 1.61, 8.55], [4.23, 10.26, 8.29], [10.62, 3.94, 5.53], [4.45, 5.87, 2.77], [8.69, 10.15, 5.98], [6.75, 7.93, 6.0], [5.88, 3.97, 10.1]], "Zr": [[6.09, 4.78, 3.57], [3.92, 4.51, 6.15], [6.69, 9.49, 4.7], [6.49, 10.45, 10.62], [2.35, 10.78, 8.72], [10.71, 9.63, 10.47], [5.39, 8.64, 7.62], [2.21, 10.51, 4.62], [8.09, 0.14, 7.57], [4.82, 5.69, 9.21], [5.44, 7.23, 1.33], [3.38, 10.25, 1.22], [6.95, 3.1, 8.48], [8.1, 7.37, 9.26], [2.22, 7.32, 7.16], [0.8, 1.97, 6.37], [8.99, 10.64, 2.69], [4.62, 2.18, 10.61], [10.32, 1.83, 9.54], [2.87, 5.03, 1.56], [6.98, 5.94, 6.47], [10.91, 5.09, 10.64], [10.03, 5.23, 7.53], [2.21, 7.49, 10.24], [1.06, 8.27, 2.48], [3.84, 7.36, 4.22], [2.18, 3.72, 8.63], [0.86, 5.4, 4.44]]}}, "density": {"method": "The volume that VASP's r²SCAN+rVV10 gave after the learned potential's quench.", "known_error": "It was 4% from the measured density (root mean square) in 45 oxide glasses and dense films.", "g_per_cm3": 5.78}, "thermal_conductivity": {"method": "Calculated by the harmonic theory of Allen and Feldman, in r²SCAN+rVV10 without spin, by our plane-wave PAW DFT code. That relaxed the cell's atoms again at its volume, to 0.003 eV/Å, and found its force constants by perturbation theory, at 500 eV and Γ. They were interpolated to 4×4×4 wavevectors, with the long-ranged forces of the Born charges. A mode's diffusivity sums its couplings to the others by the heat flux, and we gave that sum's delta function a Gaussian's standard deviation of 1.1 meV, which is four spacings of the lower half of the modes. The modes have Bose–Einstein statistics, and the structure is frozen at every temperature. Anharmonicity, the long free paths of sound waves, any electrons' heat and a film's interfaces are left out.", "known_error": "It usually reads low, and it failed its check on films. For about 55 bulk oxide glasses at room temperature, it gave a median 0.8 of the measured value, and 0.65 to 1.1 for eight in ten. About a quarter of those were measured as diffusivities, which we multiplied by our own heat capacities. For 19 oxide and nitride films the median was 0.8 too, but that range was 0.5 to 1.6, and it predicted the changes between one laboratory's films no better than assuming none. In–Zn and In–Ga–Zn oxides read 0.45 to 0.75, and no oxide of Hf or Zr could be checked. Other temperatures are nearly unchecked, and the cold values can be much lower still, as Si₃N₄'s was at 100 K.", "at_300_k_w_per_m_k": 0.971, "along_x_y_and_z_at_300_k_w_per_m_k": [0.997, 0.93, 0.985], "by_temperature_w_per_m_k": {"100 K": 0.47, "150 K": 0.667, "200 K": 0.807, "250 K": 0.904, "300 K": 0.971, "400 K": 1.05, "500 K": 1.1, "600 K": 1.12}}, "dielectric_response": {"method": "Perturbation theory in r²SCAN+rVV10 by our DFT code, on a shifted 2×2×2 mesh, with the ions' part from the harmonic modes at Γ. One soft mode can dominate that part in a cell.", "known_error": "These weren't themselves checked against measurements. In 356 oxide cells both constants were a median 2% above those of a method in VASP, whose static constant erred by about 25% against measured oxides. That one was 1.6 to 1.8 times too high for five of nine films with much La or Zr, and only 0.4 to 0.6 of the four highest measured constants, those of Nb₂O₅, SrTa₂O₆, LaLuO₃ and a bismuth borate.", "electronic_dielectric_constant": 5.02, "static_dielectric_constant": 26.3, "mean_born_charges_e": {"La": 4.4, "N": -3.25, "O": -2.66, "Zr": 5.03}}, "notes_on_the_results": {"remarks": ["1 of the 6 melts showed Bragg peaks at first, and ended amorphous only when cooled again, faster."]}, "run_times": ["r²SCAN+rVV10 relaxation, perturbation theory with a field and Allen–Feldman sums in our DFT code (98 atoms): 601 s on 16 vCPUs (AMD EPYC)."]}